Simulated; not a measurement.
{"formula": "Gd3Ga5O12", "space_group": "Ia-3d", "property": "sound speeds, the Debye temperature, and rough estimates of the thermal conductivity", "method": {"name": "Christoffel's equation for sound, starting from the crystal as relaxed in r²SCAN+D4", "program": "dft", "run_in": "r²SCAN+D4", "by_quantity": ["Debye temperature, longitudinal speed of sound, transverse speed of sound: r²SCAN+D4, from the elastic constants"], "in_general": "The elastic constants, from strained cells in the ground state's own method, give the speeds and the Debye temperature. Cahill's model gives the conductivity of a glass, and Slack's formula a rough one for the crystal, with no scattering calculated and the anharmonicity guessed from Poisson's ratio. In our test on 51 measured crystals, with r²SCAN's elastic constants, Slack's was typically off by a factor of 2.6, either way. The ground state's own program gives the stresses. Our own scripts fit the elastic constants to them, and apply the published formulas."}, "values": {"longitudinal_sound_speed_of_a_polycrystal_in_km/s": 6.41, "shear_sound_speed_of_a_polycrystal_in_km/s": 3.5, "Debye_mean_of_the_sound_speeds_in_km/s": 3.9, "highest_sound_speed_in_any_direction_in_km/s": 6.44, "lowest_sound_speed_in_any_direction_in_km/s": 3.44, "acoustic_impedance_of_a_polycrystal_in_MRayl": 45.8, "Debye_temperature_from_the_elastic_constants_in_K": 511, "least_lattice_thermal_conductivity_at_300_K_by_Cahill's_model_in_W/(m_K)": 1.2, "lattice_thermal_conductivity_at_300_K_by_Slack's_formula_in_W/(m_K)": 3.0}, "structure": {"cell": {"a": 12.343}, "sites": [["Gd", "24c", 0.125, 0, 0.25], ["Ga", "16a", 0, 0, 0], ["Ga", "24d", 0.375, 0, 0.25], ["O", "96h", 0.0288, 0.0542, 0.6492]], "relaxed_in": "r²SCAN+D4", "starting_structure": "a measured one from the Crystallography Open Database"}, "notes_on_the_results": {"notes": ["Sound, from the elastic constants by the DFT code's r²SCAN+D4: in a polycrystal 6.41 km/s lengthwise and 3.50 in shear, from a bulk modulus of 177 GPa, a shear modulus of 87.5 GPa and a density of 7.15 g/cm³. Its acoustic impedance is 45.8 MRayl.", "The three waves' speeds in km/s are 6.36, 3.54 and 3.54 along a. Over all directions they range from 3.44 to 6.44.", "Debye temperature: 511 K, from a mean speed of 3.90 km/s, which is over the single crystal's directions and weights the slowest waves most.", "Cahill's model gives 1.20 W/(m K) at 300 K for the conductivity that its lattice would have as a glass, which is roughly the least that it could have.", "Slack's formula gives 3 W/(m K) at 300 K, for 80 atoms in the primitive cell and a Grüneisen parameter of 1.70, which is only guessed from Poisson's ratio, 0.29. No scattering of phonons was calculated.", "A scan of these strained cells with the program dftd4 found no sharp step in D4."]}, "run_times": {"this_calculation": ["r²SCAN+D4 relaxation in a fixed cell for the elastic constants, 5 runs (80 atoms, 3×3×3 k-mesh, spin-polarised): from 8.8 min (3 steps) to 72 min (6 steps) on 16 vCPUs, summing to 3.2 h.", "dftd4, D4 dispersion coefficients under strain (80 atoms): 3 s on 4 vCPUs (AMD EPYC).", "Together these used 51 vCPU-hours."]}}